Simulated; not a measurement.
{"formula": "CaRuO4F", "space_group": "C2/m", "property": "electric field gradients and quadrupole couplings", "method": {"name": "r²SCAN", "program": "dft", "known_error": "In our tests on 74 crystals, none a known magnet or with a U, 83 quadrupole couplings lay typically 10% from the measured ones, but small ones can be far off, and in four salts with nearly degenerate d orbitals Fe's Mössbauer splittings were mostly 1.6 to 3 times too large."}, "notes": ["The gradients are for atoms at rest. Vzz is the tensor's principal value of largest size. A coupling is the size of eQVzz/h, for the isotope's tabulated quadrupole moment Q (Stone, IAEA, INDC(NDS)-0833, 2021). A site's number counts its element's sites in the structure's order.", "The gradients are those of the magnetic state, whose order, uneven filling of the orbitals or slight distortion can give a site a gradient or an asymmetry that the structure's symmetry forbids. Where it makes a site's atoms differ, the largest is given. An NQR line leaves out the hyperfine field of that order, which would split it.", "The remaining notes are on the crystal's structure and ground state.", "r²SCAN can choose the wrong magnetic order, or give one to a crystal that really has none."], "caution": "The crystal's structure or ground state is in some doubt; see the notes after the results.", "structure": {"cell": {"a": 9.287, "b": 7.473, "c": 6.97, "beta": 104.52}, "sites": [["Ca", "4i", 0.1861, 0, 0.1093], ["Ru", "4i", 0.3532, 0, 0.7193], ["O", "4i", 0.2385, 0, 0.4872], ["O", "4i", 0.4596, 0, 0.2606], ["O", "8j", 0.187, 0.3191, 0.146], ["F", "4i", 0.0294, 0, 0.8221]], "relaxed_in": "r²SCAN", "starting_structure": "a calculated one from the Alexandria database"}, "values": {"sites": {"Ca": {"Vzz_1e21_V_per_m2": -2.39, "asymmetry": 0.49, "isotope": "43Ca", "quadrupole_coupling_size_MHz": 2.36, "highest_NQR_line_MHz": 0.493}, "Ru": {"Vzz_1e21_V_per_m2": -14.3, "asymmetry": 0.12, "isotope": "101Ru", "quadrupole_coupling_size_MHz": 159, "highest_NQR_line_MHz": 47.6}, "O1": {"Vzz_1e21_V_per_m2": -7.71, "asymmetry": 0.63, "Vzz_axis": "at 89° to its shortest bond (to Ru)", "isotope": "17O", "quadrupole_coupling_size_MHz": 4.77, "highest_NQR_line_MHz": 1.34}, "O2": {"Vzz_1e21_V_per_m2": -7.17, "asymmetry": 0.7, "Vzz_axis": "at 90° to its shortest bond (to Ru)", "isotope": "17O", "quadrupole_coupling_size_MHz": 4.44, "highest_NQR_line_MHz": 1.23}, "O3": {"Vzz_1e21_V_per_m2": 8.86, "asymmetry": 0.75, "Vzz_axis": "towards a neighbouring Ru", "isotope": "17O", "quadrupole_coupling_size_MHz": 5.48, "highest_NQR_line_MHz": 1.51}, "F": {"Vzz_1e21_V_per_m2": -1.26, "asymmetry": 0.6}}}, "ground_state": {"method": "r²SCAN", "program": "dft", "energy_above_hull_meV_per_atom": 152, "magnetic_order": "antiferromagnetic"}, "notes_on_the_results": {"notes": ["By Löwdin's projections, O1's p orbital along the axis of Vzz holds 1.68 electrons, and the two across it 1.48 each on average; O2's p orbital along the axis of Vzz holds 1.69 electrons, and the two across it 1.49 each on average; O3's p orbital along the axis of Vzz holds 1.41 electrons, and the two across it 1.65 each on average. These counts move charge from anions to cations, so they compare only between sites with like neighbours, and to about 0.03 electron. In our tests such counts followed large changes of a gradient, but not always those of about 10%.", "The remaining notes are on the crystal's structure and ground state.", "Against the structure on which the magnetic orders were first compared, the lowest one's relaxation strains the crystal by up to 1.8% and shifts atoms by up to 0.10 Å.", "Without a U, the gap in r²SCAN of a compound with moments on an open d shell can be several times too narrow.", "The ground state leaves out spin–orbit coupling, which is strong on Ru, and can change or remove the moments, and with them the order and any gap."]}, "run_times": {"this_property": ["r²SCAN single point with electric field gradients (14 atoms, 192 k-points, spin-polarised): 33 s on 16 vCPUs (AMD EPYC).", "r²SCAN single point (14 atoms, 192 k-points, spin-polarised): 42 s on 16 vCPUs (AMD EPYC).", "Together these used 20 vCPU-minutes."]}}